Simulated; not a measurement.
{"formula": "NiCoV4O12", "space_group": "P1", "property": "infrared spectrum", "method": {"name": "r²SCAN+U (U = 2.4 eV on Ni, 2.3 eV on Co and 1 eV on V), from the harmonic vibrations at Γ and the Born charges, with those charges from Berry phases, and with the electronic permittivity in HSE06", "program": "dft", "known_error": "In our tests of r²SCAN on 200 measured infrared and Raman lines of 41 crystals, half of the frequencies were within 1.6% and nine in ten within 7%, soft ones worst, but no intensity was compared with a measurement; none of those tests was on a magnet."}, "notes": ["In our tests HSE06's electronic permittivity was 5% below the measured one in MnO, and 7 to 25% below PBEsol+U's in four oxides.", "By symmetry, the optical modes are 51A, seen in both Raman and infrared spectra.", "Only a few kinds of bond are examined in naming a mode's motion, so it may also stretch others.", "The lines are at their harmonic, transverse frequencies. Stability away from Γ wasn't calculated. Intensities are areas, averaged over directions and for a mole of the formula as it's written. A relative one has the largest as 100. Only the main shares of the kinetic energy are given.", "The remaining notes are on the crystal's structure and ground state.", "In our tests on oxides, the gap in r²SCAN with a U missed measured ones by 0.5 eV on average, and was about as often too wide as too narrow.", "r²SCAN+U can choose the wrong magnetic order, or give one to a crystal that really has none.", "With a U, an order of the d orbitals can distort a crystal far more than it really does."], "caution": "The crystal's structure or ground state is in some doubt; see the notes after the results.", "values": {"infrared_active_lines": 51, "strongest_line_cm-1": 669, "its_intensity_km_per_mol": 9122, "total_intensity_km_per_mol": 20184, "highest_polar_longitudinal_frequency_cm-1": 1039, "lines": [{"frequency_cm-1": 80, "symmetry": "A", "relative_intensity": 0, "raman_active": true, "kinetic_energy": "O 72%, V 21%"}, {"frequency_cm-1": 83, "symmetry": "A", "relative_intensity": 0, "raman_active": true, "kinetic_energy": "O 68%, V 28%"}, {"frequency_cm-1": 91, "symmetry": "A", "relative_intensity": 0, "raman_active": true, "kinetic_energy": "O 57%, V 41%"}, {"frequency_cm-1": 118, "symmetry": "A", "relative_intensity": 0, "raman_active": true, "kinetic_energy": "O 47%, Co 26%, V 22%"}, {"frequency_cm-1": 125, "symmetry": "A", "relative_intensity": 0, "raman_active": true, "kinetic_energy": "O 68%, V 31%"}, {"frequency_cm-1": 139, "symmetry": "A", "relative_intensity": 0, "raman_active": true, "kinetic_energy": "O 46%, V 34%"}, {"frequency_cm-1": 144, "symmetry": "A", "relative_intensity": 0, "raman_active": true, "kinetic_energy": "Co 31%, O 27%, Ni 26%"}, {"frequency_cm-1": 157, "symmetry": "A", "relative_intensity": 0, "raman_active": true, "kinetic_energy": "O 34%, Co 29%, V 20%"}, {"frequency_cm-1": 166, "symmetry": "A", "relative_intensity": 0, "raman_active": true, "kinetic_energy": "Co 45%, O 31%"}, {"frequency_cm-1": 174, "symmetry": "A", "relative_intensity": 0, "raman_active": true, "kinetic_energy": "O 54%, V 19%"}, {"frequency_cm-1": 179, "symmetry": "A", "relative_intensity": 0, "raman_active": true, "kinetic_energy": "Ni 46%, O 37%"}, {"frequency_cm-1": 197, "symmetry": "A", "relative_intensity": 0, "raman_active": true, "kinetic_energy": "O 55%, V 26%"}, {"frequency_cm-1": 198, "symmetry": "A", "relative_intensity": 0, "raman_active": true, "kinetic_energy": "O 79%"}, {"frequency_cm-1": 215, "symmetry": "A", "relative_intensity": 0, "raman_active": true, "kinetic_energy": "O 66%, V 24%"}, {"frequency_cm-1": 217, "symmetry": "A", "relative_intensity": 1, "raman_active": true, "kinetic_energy": "O 70%, V 22%"}, {"frequency_cm-1": 230, "symmetry": "A", "relative_intensity": 0, "raman_active": true, "kinetic_energy": "O 53%, V 36%"}, {"frequency_cm-1": 240, "symmetry": "A", "relative_intensity": 0, "raman_active": true, "kinetic_energy": "O 68%, V 31%"}, {"frequency_cm-1": 244, "symmetry": "A", "relative_intensity": 0, "raman_active": true, "kinetic_energy": "O 84%"}, {"frequency_cm-1": 268, "symmetry": "A", "relative_intensity": 0, "raman_active": true, "kinetic_energy": "O 74%, V 23%"}, {"frequency_cm-1": 272, "symmetry": "A", "relative_intensity": 2, "raman_active": true, "kinetic_energy": "O 62%"}, {"frequency_cm-1": 278, "symmetry": "A", "relative_intensity": 2, "raman_active": true, "kinetic_energy": "O 52%, Ni 21%, V 19%"}, {"frequency_cm-1": 284, "symmetry": "A", "relative_intensity": 3, "raman_active": true, "kinetic_energy": "O 52%, Ni 22%"}, {"frequency_cm-1": 288, "symmetry": "A", "relative_intensity": 0, "raman_active": true, "kinetic_energy": "O 89%"}, {"frequency_cm-1": 289, "symmetry": "A", "relative_intensity": 0, "raman_active": true, "kinetic_energy": "O 78%"}, {"frequency_cm-1": 291, "symmetry": "A", "relative_intensity": 0, "raman_active": true, "kinetic_energy": "O 83%"}, {"frequency_cm-1": 311, "symmetry": "A", "relative_intensity": 0, "raman_active": true, "kinetic_energy": "O 65%, V 21%"}, {"frequency_cm-1": 327, "symmetry": "A", "relative_intensity": 6, "raman_active": true, "kinetic_energy": "O 66%"}, {"frequency_cm-1": 337, "symmetry": "A", "relative_intensity": 0, "raman_active": true, "kinetic_energy": "O 86%"}, {"frequency_cm-1": 341, "symmetry": "A", "relative_intensity": 0, "raman_active": true, "kinetic_energy": "O 93%"}, {"frequency_cm-1": 356, "symmetry": "A", "relative_intensity": 0, "raman_active": true, "kinetic_energy": "O 90%"}, {"frequency_cm-1": 361, "symmetry": "A", "relative_intensity": 0, "raman_active": true, "kinetic_energy": "O 84%"}, {"frequency_cm-1": 374, "symmetry": "A", "relative_intensity": 0, "raman_active": true, "kinetic_energy": "O 96%"}, {"frequency_cm-1": 384, "symmetry": "A", "relative_intensity": 0, "raman_active": true, "kinetic_energy": "O 90%"}, {"frequency_cm-1": 386, "symmetry": "A", "relative_intensity": 0, "raman_active": true, "kinetic_energy": "O 93%"}, {"frequency_cm-1": 414, "symmetry": "A", "relative_intensity": 4, "raman_active": true, "kinetic_energy": "O 88%"}, {"frequency_cm-1": 500, "symmetry": "A", "relative_intensity": 1, "raman_active": true, "kinetic_energy": "O 62%, V 38%"}, {"frequency_cm-1": 546, "symmetry": "A", "relative_intensity": 0, "raman_active": true, "kinetic_energy": "O 69%, V 31%"}, {"frequency_cm-1": 598, "symmetry": "A", "relative_intensity": 0, "raman_active": true, "kinetic_energy": "V 69%, O 31%"}, {"frequency_cm-1": 599, "symmetry": "A", "relative_intensity": 0, "raman_active": true, "kinetic_energy": "V 67%, O 33%"}, {"frequency_cm-1": 669, "symmetry": "A", "relative_intensity": 100, "raman_active": true, "kinetic_energy": "O 80%, V 20%", "motion": "stretches V–O"}, {"frequency_cm-1": 677, "symmetry": "A", "relative_intensity": 3, "raman_active": true, "kinetic_energy": "O 80%, V 20%", "motion": "stretches V–O"}, {"frequency_cm-1": 783, "symmetry": "A", "relative_intensity": 8, "raman_active": true, "kinetic_energy": "O 70%, V 30%", "motion": "stretches V–O"}, {"frequency_cm-1": 811, "symmetry": "A", "relative_intensity": 0, "raman_active": true, "kinetic_energy": "O 71%, V 29%", "motion": "stretches V–O"}, {"frequency_cm-1": 829, "symmetry": "A", "relative_intensity": 40, "raman_active": true, "kinetic_energy": "O 69%, V 31%", "motion": "stretches V–O"}, {"frequency_cm-1": 874, "symmetry": "A", "relative_intensity": 0, "raman_active": true, "kinetic_energy": "O 69%, V 31%", "motion": "stretches V–O"}, {"frequency_cm-1": 907, "symmetry": "A", "relative_intensity": 34, "raman_active": true, "kinetic_energy": "O 80%, V 20%", "motion": "stretches V–O"}, {"frequency_cm-1": 914, "symmetry": "A", "relative_intensity": 0, "raman_active": true, "kinetic_energy": "O 75%, V 25%", "motion": "stretches V–O"}, {"frequency_cm-1": 949, "symmetry": "A", "relative_intensity": 1, "raman_active": true, "kinetic_energy": "O 91%", "motion": "stretches V–O"}, {"frequency_cm-1": 951, "symmetry": "A", "relative_intensity": 6, "raman_active": true, "kinetic_energy": "O 90%", "motion": "stretches V–O"}, {"frequency_cm-1": 960, "symmetry": "A", "relative_intensity": 1, "raman_active": true, "kinetic_energy": "O 81%, V 19%", "motion": "stretches V–O"}, {"frequency_cm-1": 969, "symmetry": "A", "relative_intensity": 4, "raman_active": true, "kinetic_energy": "O 77%, V 23%", "motion": "stretches V–O"}]}, "structure": {"cell": {"a": 5.764, "b": 6.669, "c": 6.68, "alpha": 83.71, "beta": 74.64, "gamma": 74.41}, "sites": [["Ni", "1a", 0, 0, 0], ["Co", "1a", 0.4986, 0.1683, 0.8318], ["V", "1a", 0.008, 0.8795, 0.5273], ["V", "1a", 0.4943, 0.2857, 0.3044], ["V", "1a", 0.5063, 0.6967, 0.711], ["V", "1a", 0.9907, 0.4718, 0.1236], ["O", "1a", 0.0267, 0.9965, 0.2958], ["O", "1a", 0.1058, 0.2803, 0.9519], ["O", "1a", 0.1952, 0.4321, 0.2882], ["O", "1a", 0.3054, 0.7298, 0.5448], ["O", "1a", 0.384, 0.8893, 0.8814], ["O", "1a", 0.4777, 0.165, 0.5341], ["O", "1a", 0.5271, 0.4655, 0.8295], ["O", "1a", 0.6135, 0.1167, 0.1107], ["O", "1a", 0.6935, 0.4533, 0.2707], ["O", "1a", 0.8043, 0.7149, 0.5659], ["O", "1a", 0.8948, 0.0501, 0.7195], ["O", "1a", 0.9716, 0.7039, 0.0074]], "relaxed_in": "r²SCAN+U (U = 2.4 eV on Ni, 2.3 eV on Co and 1 eV on V)", "starting_structure": "a calculated one from the Materials Project"}, "ground_state": {"method": "r²SCAN+U", "program": "dft", "energy_above_hull_meV_per_atom": 0, "magnetic_order": "ferromagnetic", "kind_of_order_is_decided_in_this_method": false}, "notes_on_the_results": {"notes": ["The Born charges, as means over directions and each element's atoms, are 2.58 for Ni, 2.65 for Co, 4.49 for V and −1.93 for O. A line's dipole needn't follow from the mean Born charges, since their principal values run from 3.41 to 5.75 for V and from −5.75 to −0.53 for O.", "The remaining notes are on the crystal's structure and ground state.", "The crystal's structure is within 0.1 Å of space group C2.", "The crystal's relaxation began in space group C2 with 18 atoms in the primitive cell, and didn't keep that symmetry.", "The magnetic order is undecided, since the lowest states are too close to rank with confidence.", "The gap depends on the order: in r²SCAN+U and on the same k-points, another state, with opposed spins and no net moment, has a gap that is 0.08 eV wider."]}, "run_times": {"this_property": ["r²SCAN+U finite-difference Γ-point phonons with their ground state (18 atoms, 72 k-points, spin-polarised): 20 min on 16 vCPUs (AMD EPYC).", "r²SCAN+U single point with Berry-phase polarisation, 109 runs (18 atoms, 5×5×5 k-mesh, spin-polarised): 75 s to 11 min each on 4 vCPUs, summing to 4.8 h.", "HSE06 single point (18 atoms, 3×3×3 k-mesh, spin-polarised): 5.1 min on 16 vCPUs (AMD EPYC).", "HSE06 DFPT permittivity and Born charges with their ground state (18 atoms, 3×3×3 k-mesh, further k-points of its own for the field's response, spin-polarised): 5.2 min on 32 vCPUs (AMD EPYC).", "Together these used 29 vCPU-hours."]}}